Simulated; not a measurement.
{"material": "amorphous SiO₂/largely crystalline HfO₂ with an oxide layer of 50% Hg and 50% La", "family": "dipole layers between amorphous silica and largely crystalline hafnia", "design": {"dopant": "La", "codopant": "Hg", "share": 50}, "added_cations_1e14_per_cm2": {"Hg": 3.63, "La": 3.63}, "method": "Learned potentials made this structure. NEP89 quenched the two films, and PET-MAD relaxed them, and then, with every mass set to 25 u, melted the middle of the stack at 5000 K, held it at 3200 K for 4.5 ps, cooled it to 1400 K in 9 ps and then to 100 K, and relaxed it. r²SCAN at 500 eV (PAW, Γ point, dipole correction) then relaxed it for up to 12 steps, towards 0.12 eV/Å. Atoms tagged 0 stayed where the potentials put them, and those tagged 2 moved as one body. The undoped stacks' and crystalline oxides' values were calculated beforehand in the DFT code, with the same PAW files. A threshold shift is the vacuum step of a blank, which is the same stack with a layer of HfO₂, less this stack's.", "check_against_measurements": "This method missed its check: for six elements, differences between mean shifts were 0.32 V off, where 0.25 was allowed and predicting no change gives 0.44. That supports a large change's direction, and not its size. The other quantities are unchecked. No measured shift was compared for Hg.", "limits": "There is no silicon channel, gate metal or fixed charge, and the layer was put at the interface by hand. The potentials have no explicit long-range electrostatics. PET-MAD's energies favour large dipoles more than r²SCAN's do, so it probably exaggerates differences between layers. The slab's free faces can set its gap. The melt's height is fixed by an assumed volume for each oxide, which the added thickness mostly repeats.", "note": "This is one small glass. Its step scatters from glass to glass by 0.6 to 1.2 V, depending on the layer, so only the mean of many is a prediction. A state's shares are as the DFT code divides it among the atoms, and another division would give other shares.", "zero_of_the_shifts": "The blank only adds HfO₂ to HfO₂, which should shift nothing, yet its vacuum step lies 0.26 ± 0.05 V from that of the stack with no layer, for an unknown cause. So the zero of these shifts is unsure by about that much, and those from the blank were mostly more negative than the measured ones.", "r2SCAN": {"vacuum_step_hafnia_less_silica_eV": 0.279, "slab_gap_eV": 0.423, "highest_filled_state_shares": {"O": 0.94, "Si": 0.0, "Hf": 0.05, "Hg": 0.0, "La": 0.0}, "lowest_empty_state_shares": {"O": 0.48, "Si": 0.02, "Hf": 0.01, "Hg": 0.48, "La": 0.01}, "threshold_shift_V": -2.103, "largest_force_left_eV_per_angstrom": 1.521, "dopants": {"Hg": {"effective_coordination_number": 2.78, "oxygen_bond_angstrom": 2.158, "share_of_its_oxygens_on_Si": 0.7, "share_of_its_oxygens_on_Hf": 0.4}, "La": {"effective_coordination_number": 4.88, "oxygen_bond_angstrom": 2.388, "share_of_its_oxygens_on_Si": 0.4, "share_of_its_oxygens_on_Hf": 0.53}}, "Si_O_Si_bridges": 41, "oxygens_on_one_Si": 14, "O_O_bonds": 0}, "structure_from_the_learned_potentials": {"cell_angstrom": [10.5, 10.5, 29.0], "elements": "O Si O O O O O O Si Si O O O Si O O O Si O O Si O O O Si Si O Si Si Si Si O O O O O O Si Si O Si O Si O O O O O Si Si O O O Si O O O Si O O Si O Si O O Si Si O O O O O Hf O O O Hf O O O O O O O O O Hf O Hf O O O O O O O Hf O O O O O Hf O Hf O O O Hf O Hf Hf Hf O O O Hf O Hf Hf O O O Hf Hf O Hf O Hf O O Hf O O O Hf O Hf Hf Hf O Hf O O O Hg O O La O La O O Hg O O La Hg O Hg La O", "tags": "110000110001111101010001101100011000100010010101110001001001010101101000212111222211222212122122111221111212222212121111211221222122111112122111111111111111111111", "positions_angstrom": [[1.003, 8.791, 12.311], [0.821, 1.054, 9.188], [7.84, 9.416, 5.586], [8.157, 5.403, 7.375], [1.144, 0.239, 5.833], [3.814, 4.537, 5.573], [8.529, 4.436, 12.37], [6.715, 0.787, 9.667], [5.002, 1.686, 6.108], [2.759, 5.348, 6.536], [5.724, 2.92, 5.362], [1.875, 4.09, 15.213], [4.235, 10.326, 9.198], [3.232, 10.03, 10.429], [0.572, 4.212, 11.773], [3.509, 8.445, 10.801], [7.448, 3.324, 8.884], [9.707, 5.006, 11.404], [1.737, 1.59, 7.955], [2.802, 3.032, 11.267], [8.158, 5.497, 5.748], [0.932, 2.723, 5.635], [3.029, 6.828, 5.954], [9.27, 4.892, 9.804], [10.16, 8.186, 11.704], [9.995, 9.21, 8.638], [9.853, 8.635, 10.129], [1.348, 5.366, 16.08], [6.322, 9.556, 6.152], [4.019, 7.942, 6.57], [8.679, 4.283, 8.426], [5.04, 6.108, 9.999], [1.051, 1.684, 12.724], [1.177, 5.092, 6.435], [6.14, 9.698, 7.77], [0.122, 8.522, 5.59], [2.67, 6.311, 16.305], [4.744, 5.787, 8.432], [5.435, 4.437, 5.817], [9.903, 0.354, 8.688], [4.924, 7.582, 10.817], [5.652, 0.36, 5.492], [0.051, 3.935, 6.212], [4.91, 2.625, 12.812], [9.838, 3.474, 7.607], [5.109, 2.692, 10.149], [8.956, 8.503, 7.626], [1.74, 10.48, 10.033], [1.21, 2.74, 11.559], [6.217, 2.242, 9.054], [4.578, 7.365, 8.007], [5.369, 8.294, 5.738], [9.338, 4.465, 5.259], [6.833, 5.839, 15.812], [8.583, 6.984, 5.348], [2.973, 9.179, 6.479], [0.474, 2.257, 10.172], [1.333, 9.26, 6.436], [5.412, 1.902, 7.653], [5.287, 7.196, 12.34], [9.041, 8.372, 6.004], [8.972, 8.685, 12.723], [1.845, 1.586, 6.335], [7.893, 6.74, 14.951], [5.596, 4.886, 7.379], [4.202, 2.225, 11.449], [5.818, 9.978, 9.278], [3.397, 1.702, 5.925], [6.034, 8.677, 10.227], [3.217, 5.222, 8.118], [0.969, 8.95, 7.993], [6.674, 5.241, 5.118], [6.469, 7.842, 23.455], [1.307, 9.605, 20.165], [10.425, 6.103, 23.829], [9.235, 6.149, 20.269], [9.902, 0.402, 16.378], [1.257, 2.53, 19.385], [2.367, 9.599, 23.876], [5.172, 9.59, 23.825], [2.686, 4.344, 22.052], [10.466, 4.355, 21.866], [3.967, 9.619, 20.253], [4.271, 2.189, 15.733], [2.368, 6.093, 23.87], [7.942, 0.845, 22.064], [6.468, 0.842, 23.452], [7.614, 9.595, 23.882], [0.173, 4.187, 19.649], [10.473, 0.846, 21.869], [5.361, 5.871, 15.079], [10.418, 2.606, 23.82], [2.692, 0.844, 22.061], [3.906, 0.499, 18.046], [5.223, 7.836, 21.867], [7.944, 7.849, 22.071], [2.53, 9.502, 18.641], [9.244, 4.303, 18.183], [6.392, 1.566, 18.025], [5.215, 4.341, 21.859], [2.362, 2.598, 23.871], [0.05, 6.18, 15.646], [5.258, 0.742, 19.562], [9.269, 7.439, 18.024], [2.698, 6.174, 18.444], [10.474, 7.86, 21.876], [1.232, 5.968, 19.884], [7.938, 4.35, 22.059], [3.806, 6.093, 22.342], [7.609, 2.595, 23.87], [9.056, 6.099, 22.355], [1.218, 4.347, 23.449], [0.006, 7.864, 19.723], [5.221, 0.838, 21.864], [1.408, 7.883, 18.228], [5.171, 6.086, 23.821], [5.332, 7.96, 19.749], [3.89, 4.495, 18.168], [9.316, 7.83, 16.014], [7.972, 5.873, 18.701], [5.167, 2.594, 23.818], [0.982, 0.228, 17.913], [9.371, 2.6, 20.325], [1.224, 7.849, 23.459], [1.219, 0.848, 23.454], [3.938, 6.136, 20.217], [3.808, 9.594, 22.348], [7.614, 6.092, 23.88], [9.052, 2.599, 22.346], [6.849, 4.062, 18.812], [10.424, 9.607, 23.84], [3.802, 2.595, 22.341], [4.431, 2.573, 20.192], [8.272, 9.602, 16.175], [9.208, 1.332, 18.083], [7.916, 2.84, 17.516], [0.94, 1.339, 15.53], [6.464, 4.343, 23.447], [10.42, 0.827, 19.706], [9.06, 9.599, 22.36], [2.692, 7.847, 22.064], [5.124, 4.441, 19.701], [8.584, 1.996, 15.672], [9.321, 9.573, 20.191], [7.233, 4.271, 16.035], [4.357, 7.696, 15.247], [0.221, 9.183, 15.503], [10.04, 6.56, 11.648], [2.321, 2.408, 17.187], [3.839, 9.633, 15.179], [5.579, 0.404, 16.117], [3.796, 0.586, 11.569], [1.257, 4.717, 17.637], [8.69, 3.239, 14.009], [3.973, 7.91, 18.26], [6.452, 6.3, 19.923], [4.046, 3.97, 14.424], [7.222, 7.71, 12.715], [6.358, 9.56, 19.322], [7.197, 0.536, 12.978], [1.725, 10.305, 13.906], [6.768, 6.614, 17.236]]}, "structure_after_r2SCAN": {"cell_angstrom": [10.5, 10.5, 29.0], "elements": "O Si O O O O O O Si Si O O O Si O O O Si O O Si O O O Si Si O Si Si Si Si O O O O O O Si Si O Si O Si O O O O O Si Si O O O Si O O O Si O O Si O Si O O Si Si O O O O O Hf O O O Hf O O O O O O O O O Hf O Hf O O O O O O O Hf O O O O O Hf O Hf O O O Hf O Hf Hf Hf O O O Hf O Hf Hf O O O Hf Hf O Hf O Hf O O Hf O O O Hf O Hf Hf Hf O Hf O O O Hg O O La O La O O Hg O O La Hg O Hg La O", "tags": "110000110001111101010001101100011000100010010101110001001001010101101000212111222211222212122122111221111212222212121111211221222122111112122111111111111111111111", "positions_angstrom": [[0.952, 9.073, 12.347], [0.795, 1.08, 9.147], [7.84, 9.416, 5.586], [8.157, 5.403, 7.375], [1.144, 0.239, 5.833], [3.814, 4.537, 5.573], [8.421, 5.14, 12.322], [6.671, 0.824, 9.689], [5.002, 1.686, 6.108], [2.759, 5.348, 6.536], [5.724, 2.92, 5.362], [1.596, 4.932, 14.718], [4.212, 10.381, 9.202], [3.191, 10.064, 10.414], [0.369, 4.21, 11.776], [3.433, 8.459, 10.707], [7.448, 3.324, 8.884], [9.711, 5.258, 11.314], [1.737, 1.59, 7.955], [2.648, 2.988, 11.577], [8.158, 5.497, 5.748], [0.932, 2.723, 5.635], [3.029, 6.828, 5.954], [9.247, 5.014, 9.763], [10.222, 8.308, 11.679], [9.995, 9.21, 8.638], [9.825, 8.72, 10.142], [1.027, 6.164, 15.609], [6.322, 9.556, 6.152], [4.019, 7.942, 6.57], [8.679, 4.283, 8.426], [5.026, 6.1, 9.995], [0.422, 1.549, 12.464], [1.177, 5.092, 6.435], [6.14, 9.698, 7.77], [0.122, 8.522, 5.59], [2.183, 7.263, 15.903], [4.744, 5.787, 8.432], [5.435, 4.437, 5.817], [9.903, 0.354, 8.688], [4.861, 7.604, 10.764], [5.652, 0.36, 5.492], [0.051, 3.935, 6.212], [4.954, 2.684, 12.803], [9.838, 3.474, 7.607], [4.954, 2.695, 10.113], [8.956, 8.503, 7.626], [1.708, 10.544, 10.024], [0.981, 2.742, 11.491], [6.163, 2.271, 9.066], [4.578, 7.365, 8.007], [5.369, 8.294, 5.738], [9.338, 4.465, 5.259], [6.278, 6.364, 15.614], [8.583, 6.984, 5.348], [2.973, 9.179, 6.479], [0.458, 2.394, 9.993], [1.333, 9.26, 6.436], [5.412, 1.902, 7.653], [5.135, 7.185, 12.28], [9.041, 8.372, 6.004], [8.891, 8.623, 12.617], [1.845, 1.586, 6.335], [7.399, 7.307, 14.833], [5.596, 4.886, 7.379], [4.15, 2.221, 11.494], [5.79, 10.005, 9.269], [3.397, 1.702, 5.925], [5.987, 8.7, 10.222], [3.217, 5.222, 8.118], [0.969, 8.95, 7.993], [6.674, 5.241, 5.118], [5.915, 8.662, 23.078], [0.821, 10.44, 19.853], [9.871, 6.923, 23.452], [8.737, 6.993, 19.866], [9.698, 1.172, 16.11], [0.746, 3.393, 19.082], [1.813, 10.42, 23.499], [4.618, 10.411, 23.448], [2.132, 5.164, 21.675], [9.912, 5.175, 21.488], [3.468, 10.439, 19.878], [3.686, 3.058, 15.303], [1.814, 6.914, 23.493], [7.388, 1.665, 21.687], [5.914, 1.662, 23.075], [7.06, 10.416, 23.505], [-0.35, 5.018, 19.365], [9.919, 1.666, 21.491], [4.864, 6.33, 14.81], [9.864, 3.427, 23.442], [2.138, 1.664, 21.684], [3.391, 1.34, 17.675], [4.669, 8.656, 21.49], [7.39, 8.669, 21.694], [2.071, 10.318, 18.335], [8.795, 5.151, 17.83], [5.917, 2.337, 17.643], [4.661, 5.161, 21.482], [1.808, 3.418, 23.494], [-0.323, 6.87, 15.058], [4.749, 1.54, 19.197], [8.728, 8.216, 17.501], [2.197, 7.013, 18.064], [9.92, 8.68, 21.499], [0.722, 6.777, 19.478], [7.384, 5.17, 21.682], [3.252, 6.913, 21.965], [7.055, 3.416, 23.493], [8.502, 6.919, 21.978], [0.664, 5.168, 23.072], [-0.505, 8.674, 19.377], [4.667, 1.658, 21.487], [0.878, 8.729, 17.896], [4.617, 6.907, 23.444], [4.825, 8.749, 19.424], [3.384, 5.31, 17.805], [9.031, 8.393, 15.593], [7.441, 6.644, 18.398], [4.613, 3.414, 23.441], [0.585, 1.11, 17.616], [8.785, 3.409, 19.884], [0.67, 8.669, 23.082], [0.665, 1.668, 23.076], [3.42, 6.955, 19.816], [3.254, 10.415, 21.97], [7.06, 6.912, 23.503], [8.498, 3.42, 21.968], [6.403, 4.81, 18.586], [9.87, 10.427, 23.462], [3.248, 3.415, 21.964], [3.914, 3.379, 19.775], [8.046, 10.386, 15.072], [8.738, 1.956, 17.746], [7.52, 3.56, 17.407], [0.58, 2.058, 15.155], [5.91, 5.163, 23.07], [9.984, 1.662, 19.394], [8.506, 10.419, 21.982], [2.138, 8.667, 21.687], [4.612, 5.243, 19.362], [8.138, 2.63, 15.439], [8.808, 10.37, 19.786], [6.797, 4.84, 15.804], [4.147, 8.297, 15.075], [-0.026, 9.846, 15.367], [10.399, 6.698, 11.506], [1.977, 3.318, 16.952], [3.858, 10.294, 14.908], [5.219, 1.522, 15.551], [3.719, 0.607, 11.592], [0.819, 5.555, 17.137], [8.326, 3.969, 13.959], [3.47, 8.726, 17.904], [5.958, 7.091, 19.622], [3.608, 4.617, 13.722], [7.205, 7.342, 12.568], [5.853, 10.348, 18.985], [8.985, 0.464, 13.074], [1.676, 10.646, 13.975], [6.064, 7.196, 16.972]]}, "run_times": ["melt and quench of 2 cells with the learned potential PET-MAD, 64 runs (162 atoms): 2,483 to 5,645 s each on 4 vCPUs (AMD EPYC, Intel Xeon).", "r²SCAN relaxation, 117 runs (162 atoms): 129 to 1,489 s each on 16 vCPUs (AMD EPYC, Intel Xeon).", "HSE06 single point, 3 runs (162 atoms): 426 to 849 s each on 16 vCPUs (AMD EPYC, Intel Xeon)."]}